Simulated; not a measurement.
{"property": "formation energy and charge levels of a defect in a 2D semiconductor or insulator", "host": "monolayer phosphorene (black phosphorus)", "formula": "P", "defect": "an adatom of Ca", "symbol": "Ca_ad", "series": ["Adatoms on monolayer phosphorene, with what is put in changing", "Monolayers with Ca as an adatom, with the host changing"], "method": "Plane-wave PAW DFT in our DFT code, on a free-standing monolayer that repeats only in its plane, with no symmetry and no vibrations. r²SCAN+rVV10 made 97 rough relaxations in a cell of 48 sites at one k-point, from different sites, remade bonds, random moves and net spins, and from the lowest neutral shapes among 120 relaxations in a learned potential. The search had no starts from the learned potential PET-MAD. In 3,051 other cases its starts gave a neutral form over 0.1 eV (4% of a typical gap) below the other first starts' in 1.0%, and such a form of another defect in 2.4%. That test covered only neutral states. r²SCAN+rVV10 relaxed the lowest few at each charge in the main cell of 144 sites at Γ, and HSE06, which has no dispersion here, relaxed the lowest few of those, and each charge's shape at the next. r²SCAN+rVV10 also tried HSE06's lowest. rev-vdW-DF2 relaxed only r²SCAN+rVV10's lowest, or failing that HSE06's. Each of these three functionals has its own lattice, which is held. Forces were brought under 0.025 eV/Å. The charges from −2 to +2 were tried. The screened hybrid is a single point on HSE06's structure. It is r²SCAN with a share of exact exchange that follows the sheet's calculated screening, from 7% at short range to 100% at long range. Spin–orbit coupling is only in the values that name it, which are single points with any moment along the normal. Each listed charge's lowest state in the main cell was tested by our DFT code's search for lower electronic states. A charged cell is corrected to a lone defect by our own form of the dielectric-slab correction (after Komsa and others, Phys. Rev. X 4, 031044), with r²SCAN+rVV10's static polarisabilities and the far atoms' potentials.", "lab_check_and_known_error": "This kind missed its lab check for levels, sites and ionisation energies, and passed it for the type of doping. The levels were measured by tunnelling in Mo and W dichalcogenides on substrates, while these sheets are free, and are themselves uncertain by 0.1 to 0.35 eV. With spin–orbit shifts added, HSE06's one-electron levels missed 21 measured depths by 0.30 eV on average (14% of the gap, against a mark of 10%), mostly by being shallower, and ordered 87% of clearly different pairs rightly. Its charge transition levels missed 12 by 0.29 eV (15%), the screened hybrid's by 0.27 (14%), and both ordered only 55% rightly. HSE06 had the measured type of doping in 24 of 26 cases, and the site, shape or spin in 10 of 14, some of them measured on thicker crystals, and two hosts' ionisation energies missed by 3% on average. Before doubtful measurements were set aside those were 25 of 29, 10 of 15 and, for three hosts, 6%. No formation energy was checked against a measurement. In r²SCAN+rVV10, and mostly in Mo and W dichalcogenides, a cell about twice as large moved formation energies and levels by 0.02 eV on average (under 1% of the mean energy or gap), though a shallow carrier's can move by 0.2. In that functional VASP repeated 49 formation energies to 0.02 eV on average (0.7% of their mean size), and 99 levels to under 0.01 eV (0.3% of the gap). In 59 cases from across this kind, a search with three times the starts found an HSE06 state that was over 0.1 eV lower (4% of a typical gap) at 10 of 195 charges, by up to 0.85 eV, though at none in a Mo or W dichalcogenide.", "definitions": "A defect counts as named while its guests stay near their sites and no other atom leaves its own by most of a bond. Other defects of the same atoms, such as swaps, weren't searched in full. Charge transition levels are thermodynamic, between the lowest shapes and spins found at each charge, and include the weakly screened energy of charging a sheet in vacuum. Of the band gaps, only the screened hybrid's and G₀W₀'s have that energy too, so a level just beyond another method's edge (a negative depth) can be inside a free sheet's gap. The screened hybrid's depths can be a few tenths of an eV too large, as its gap is mostly wider than G₀W₀'s and lacks spin–orbit coupling. A substrate or a dielectric would narrow the gap, and make donors and acceptors shallower. A carrier spreads over the cell if its mean weight on the outer half of the atoms is over 60% of that on all. A charge that is only such a carrier isn't counted, and a method that doesn't hold a charge has no value for its levels. A defect that is positive at mid-gap acts as a donor, and one that is negative as an acceptor, while a neutral one may still be a deep trap. There two charges are given where a level lies within 0.1 eV, and a neutral defect's spread carrier counts as given up. The screening length is 2π times the in-plane polarisability. One-electron levels are Kohn–Sham eigenvalues above that method's valence band, aligned by the far atoms with no charge correction. They're among the ten bands on either side of the last filled one, less those that spread over the cell. Without spin or spin–orbit coupling each holds two electrons. HSE06's solid reservoirs have r²SCAN+rVV10's cells, which are scaled to its own minimum unless they hold layers, chains or molecules. In a limit that is rich in one of the host's elements, the monolayer sets the other's, and no further compound is considered. A method in which the monolayer is unstable against its elements has no such limits. Heights count from the bent sheet, and nearest atoms are in Å from the defect's middle, with z along the normal. Moments are Hirshfeld's. A small v is a vacancy.", "notes": ["At the charge -1, r²SCAN+rVV10 didn't hold a further electron at the defect, though a run held it with the same atoms as another defect.", "At the charge -2, r²SCAN+rVV10 didn't hold a further electron at the defect."], "host_values": {"lattice_constants_Å": {"HSE06": [3.284, 4.583], "r²SCAN+rVV10": [3.288, 4.587], "rev-vdW-DF2": [3.309, 4.541]}, "bonds_in_HSE06_Å": {"P–P": [2.2, 2.23]}, "band_gap_eV": {"HSE06": 1.6, "screened hybrid": 2.15, "r²SCAN+rVV10": 1.03, "rev-vdW-DF2": 0.78, "r²SCAN+rVV10 with spin–orbit coupling": 1.03, "G₀W₀ from r²SCAN, on HSE06's structure": 2.18}, "valence_band_from_the_vacuum_eV": {"HSE06": -5.46, "screened hybrid": -5.76, "r²SCAN+rVV10": -5.2, "rev-vdW-DF2": -5.16, "r²SCAN+rVV10 with spin–orbit coupling": -5.2}, "static_screening_length_in_r²SCAN+rVV10_Å": 32.4}, "formation_energy_when_neutral_eV": {"caution": "Some of these results are doubtful; see the notes after them.", "from fcc Ca": {"HSE06": 0.09, "r²SCAN+rVV10": -0.28, "rev-vdW-DF2": -0.49}, "notes_on_the_results": {"caution": ["The defect overlaps its images, so this value depends on the cell's size. In r²SCAN+rVV10 it moves by +0.15 eV from Γ to the zone's boundary."]}}, "energy_released_as_the_free_neutral_atom_joins_the_sheet_eV": {"HSE06": 1.71, "r²SCAN+rVV10": 2.49, "rev-vdW-DF2": 2.35}, "charge_with_the_Fermi_level_at_mid_gap": {"HSE06": "+1 or 0", "screened hybrid": "0", "r²SCAN+rVV10": "0", "rev-vdW-DF2": "0"}, "charges_stable_within_the_gap": {"HSE06": [1, 0], "screened hybrid": [1, 0]}, "charge_transition_levels": [{"transition": "(+2/+1)", "from_the_vacuum_eV": {"HSE06": -5.85, "screened hybrid": -5.88, "r²SCAN+rVV10": -5.88, "rev-vdW-DF2": -6.02, "r²SCAN+rVV10 with spin–orbit coupling": -5.88}, "above_the_valence_band_eV": {"HSE06": -0.39, "screened hybrid": -0.12, "r²SCAN+rVV10": -0.68, "rev-vdW-DF2": -0.86, "r²SCAN+rVV10 with spin–orbit coupling": -0.68}, "below_the_conduction_band_eV": {"HSE06": 1.98, "screened hybrid": 2.27, "r²SCAN+rVV10": 1.71, "rev-vdW-DF2": 1.64, "r²SCAN+rVV10 with spin–orbit coupling": 1.71}}, {"transition": "(+1/0)", "from_the_vacuum_eV": {"HSE06": -4.73, "screened hybrid": -4.79, "r²SCAN+rVV10": -4.88, "rev-vdW-DF2": -5.08, "r²SCAN+rVV10 with spin–orbit coupling": -4.88}, "above_the_valence_band_eV": {"HSE06": 0.72, "screened hybrid": 0.97, "r²SCAN+rVV10": 0.32, "rev-vdW-DF2": 0.07, "r²SCAN+rVV10 with spin–orbit coupling": 0.32}, "below_the_conduction_band_eV": {"HSE06": 0.87, "screened hybrid": 1.19, "r²SCAN+rVV10": 0.71, "rev-vdW-DF2": 0.71, "r²SCAN+rVV10 with spin–orbit coupling": 0.71}}], "agreement_of_the_methods": "HSE06, r²SCAN+rVV10 and rev-vdW-DF2 disagree on the sign of the formation energy from the elements, and span 0.58 eV, or 118% of the largest. HSE06, screened hybrid, r²SCAN+rVV10 and rev-vdW-DF2 agree on its charge at mid-gap, though a level lies close to there. From the vacuum, the 4 functionals' (+2/+1) levels span 0.17 eV, or 11% of HSE06's gap. From the vacuum, the 4 functionals' (+1/0) levels span 0.35 eV, or 22% of HSE06's gap.", "states": [{"charge": 2, "method": "HSE06", "net_spin_μB": 0, "structure": "One Ca lies 1.89 Å beyond the sheet's outer plane of atoms, in a hollow, with 4 P at 2.84 (×3) and 3.32 Å.", "Bader_charges_e": ["Ca +1.57"], "one_electron_levels_in_the_gap_eV": {"HSE06": ["0.81: empty, 71% on P, 29% on Ca", "1.26: empty, 82% on P, 18% on Ca", "1.31: empty, 86% on P, 14% on Ca", "1.47 (×2): empty, 94% on P, 6% on Ca"], "r²SCAN+rVV10 with spin–orbit coupling": ["0.40 (×2): empty", "0.85 (×2): empty", "0.89 (×2): empty", "1.01 (×2): empty"]}, "charge_correction_eV": 2.76, "nearest_atoms": ["Ca 0.00 0.00 2.92", "P 0.00 2.06 0.97", "P 1.63 -1.24 0.95", "P -1.63 -1.24 0.95", "P 0.00 -2.71 1.01"]}, {"charge": 1, "method": "HSE06", "net_spin_μB": 1, "structure": "One Ca lies 1.99 Å beyond the sheet's outer plane of atoms, in a hollow, with 4 P at 2.80, 2.86 (×2) and 3.39 Å.", "largest_moments_μB": ["Ca 0.33", "P 0.08", "P 0.06", "P 0.05", "P 0.05", "P 0.05"], "Bader_charges_e": ["Ca +1.37"], "one_electron_levels_in_the_gap_eV": {"HSE06": ["0.64: up, filled, 69% on P, 31% on Ca", "1.57 (×2): up, empty, 94% on P, 6% on Ca", "1.18: down, empty, 82% on P, 18% on Ca"], "r²SCAN+rVV10 with spin–orbit coupling": ["0.39: filled", "0.69: empty"]}, "charge_correction_eV": 0.74, "nearest_atoms": ["Ca 0.00 0.00 2.97", "P 0.00 1.90 0.91", "P 1.59 -1.25 0.95", "P -1.59 -1.25 0.95", "P 0.00 -2.77 1.01"]}, {"charge": 0, "method": "HSE06", "net_spin_μB": 0, "structure": "One Ca lies 2.03 Å beyond the sheet's outer plane of atoms, in a hollow, with 4 P at 2.76, 2.84 (×2) and 3.38 Å. The sheet bends by 0.2 Å across the cell.", "Bader_charges_e": ["Ca +1.28"], "one_electron_levels_in_the_gap_eV": {"HSE06": ["0.96: filled, 78% on P, 22% on Ca"], "r²SCAN+rVV10 with spin–orbit coupling": ["0.61 (×2): filled"]}, "nearest_atoms": ["Ca 0.00 0.00 2.91", "P 0.00 1.85 0.86", "P 1.57 -1.21 0.87", "P -1.57 -1.21 0.87", "P 0.00 -2.74 0.94"], "next_states_found": [{"higher_by_eV": {"HSE06": 0.17}, "net_spin_μB": 0, "structure": "One P lies 0.95 Å inwards and 0.12 Å sideways from a site of P, with 2 P at 2.17 Å and 1 Ca at 2.65 Å. From it, that site's other neighbours are 1 P at 2.95 Å. One Ca lies 1.50 Å outwards and 1.12 Å sideways from a site of P, with 4 P at 2.65, 2.82, 2.84 and 2.98 Å. The sheet bends by 0.6 Å across the cell."}, {"higher_by_eV": {"HSE06": 0.44}, "net_spin_μB": 2, "structure": "One Ca lies 2.00 Å beyond the sheet's outer plane of atoms, in a hollow, with 3 P at 2.81 and 2.83 (×2) Å. The sheet bends by 0.2 Å across the cell."}]}], "lowest_neutral_shapes_of_the_search": [{"method": "r²SCAN+rVV10, roughly, in the small cell", "above_the_lowest_eV": 0.0, "net_spin_μB": 0, "structure": "One Ca lies 1.58 Å beyond the sheet's outer plane of atoms, in a hollow, with 4 P at 2.64, 2.82, 2.85 and 2.97 Å. Of the host's atoms, these have drawn apart: P–P from 2.21 to 2.94 Å. The sheet bends by 0.4 Å across the cell."}, {"method": "r²SCAN+rVV10, roughly, in the small cell", "above_the_lowest_eV": 0.13, "net_spin_μB": 0, "structure": "One Ca lies 2.02 Å beyond the sheet's outer plane of atoms, in a hollow, with 4 P at 2.74, 2.83 (×2) and 3.35 Å."}], "run_times": ["r²SCAN+rVV10 single point in our DFT code (48 atoms): 12 s on 4 vCPUs (AMD EPYC).", "r²SCAN+rVV10 rough relaxations of the search, up to eight in turn, in our DFT code, 19 runs (49 atoms): 94 to 3,413 s each on 4 vCPUs (AMD EPYC 9755).", "relaxations with a learned potential, and not DFT (49 atoms): 5 s on one shared H100.", "r²SCAN+rVV10 single point in our DFT code, 5 runs (144 to 145 atoms): 32 to 187 s each on 16 vCPUs (AMD EPYC, AMD EPYC 9755).", "r²SCAN+rVV10 relaxation in our DFT code, 13 runs (145 atoms): 202 to 736 s each on 16 vCPUs (AMD EPYC 9755).", "HSE06 single point in our DFT code (144 atoms): 13 s on one H200.", "HSE06 relaxation in our DFT code, 5 runs (145 atoms): 14 to 22 s each on one H100.", "HSE06 search for a lower electronic state in our DFT code, 3 runs (145 atoms): 27 to 45 s each on one H100.", "r²SCAN+rVV10 search for a lower electronic state in our DFT code, 3 runs (145 atoms): 215 to 359 s each on 16 vCPUs (AMD EPYC 9755).", "screened hybrid single point in our DFT code (144 atoms): 35 s on one H200.", "screened hybrid single point with a search for a lower electronic state in our DFT code, 3 runs (145 atoms): 37 to 90 s each on one H100.", "rev-vdW-DF2 single point in our DFT code (144 atoms): 20 s on 16 vCPUs (AMD EPYC).", "rev-vdW-DF2 relaxation with a search for a lower electronic state in our DFT code, 3 runs (145 atoms): 123 to 461 s each on 16 vCPUs (AMD EPYC 9755).", "r²SCAN+rVV10 spin–orbit single point in our DFT code (144 atoms): 10 s on one H100.", "r²SCAN+rVV10 spin–orbit single point with a search for a lower electronic state in our DFT code, 3 runs (145 atoms): 11 to 25 s each on one H100."]}